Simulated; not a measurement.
{"formula": "Hf2RhIrAs2", "space_group": "Pm", "property": "point defect", "of": {"defect": "interstitial H"}, "method": {"name": "r²SCAN supercell at one k-point, searched from several starting structures in PBEsol, corrected for its size, and set against HSE06's band edges", "program": "VASP 6.6.1, with our DFT code for the band edges and the permittivity, and pydefect 0.10.1 for the correction", "known_error": "Hydrogen's levels were 0.07 eV from measured ones on average in eight semiconductors; formation energies were 0.5 eV off for Schottky and Frenkel pairs, nearly all in halides, and a like calculation of neutral oxygen vacancies was 0.8 eV off."}, "notes": ["Charges from +1 to −1 were calculated, in a supercell of 96 atoms whose images lie 11.4 Å apart. There, at one mean-value k-point, away from Γ, VASP relaxed 14 defect structures with PBEsol, and then, with r²SCAN, the best at each charge that the defect held. A relaxation stops, often at its first step in the second functional, once it is predicted to gain under 4 meV more in the first or 8 meV in the second, and that gain is counted. One that runs out of steps may have up to 50 meV left. The size correction (after Kumagai and Oba) uses a static permittivity of 20, from our DFT code's perturbation theory with r²SCAN. That functional gives this crystal a direct gap of only 0.24 eV, so the permittivity is a rough one, from a coarse k-mesh that avoids the points of high symmetry.", "This method can miss carriers that trap themselves on low-spin Co in its oxides, so it may miss one on Ir and Rh here, and a shallow level may in truth be deep.", "H₂ is taken as no richer than at 1000 K and 1 bar, and all else is at 0 K.", "Only its likeliest places were calculated, so a lower one may have been missed. Only the nearest neighbours are listed, so longer bonds may be left out.", "The remaining notes are on the crystal's structure and ground state.", "The ground state's band edges weren't searched for again with spin–orbit coupling, so its gap with that may be too wide. The ground state's two gaps alone don't show whether spin–orbit coupling has inverted the bands."], "caution": "The crystal's structure or ground state is in some doubt; see the notes after the results.", "values": {"host_band_gap_eV": 0.56, "stable_charges": [1, 0], "transition_levels": [{"charges": "+1/0", "above_valence_band_eV": 0.56, "below_conduction_band_eV": 0.0, "kind": "shallow donor"}], "formation_energy_with_fermi_level_at_valence_band_top_eV": {"+1": 1.2, "0": 1.76, "-1": 2.72}, "formation_energy_with_fermi_level_in_mid_gap_eV": 1.48, "growth_for_these_energies": {"favours_the_defect": "most", "chemical_potentials_from_elements_at_0_K_eV": {"H": -0.71}, "in_equilibrium_with": ["H₂ gas at 1000 K and 1 bar"]}}, "structure": {"cell": {"a": 7.436, "b": 4.293, "c": 14.236, "beta": 100.03}, "sites": [["Hf", "1a", 0, 0, 0], ["Hf", "1a", 0.2478, 0, 0.7499], ["Hf", "1a", 0.4981, 0, 0.5008], ["Hf", "1a", 0.7495, 0, 0.2484], ["Hf", "1b", 0.0023, 0.5, 0.5011], ["Hf", "1b", 0.2491, 0.5, 0.2484], ["Hf", "1b", 0.5, 0.5, 0.0011], ["Hf", "1b", 0.7522, 0.5, 0.7512], ["Rh", "1a", 0.1869, 0, 0.5631], ["Rh", "1a", 0.6876, 0, 0.0611], ["Rh", "1a", 0.9374, 0, 0.8135], ["Rh", "1b", 0.1862, 0.5, 0.0614], ["Ir", "1a", 0.4377, 0, 0.3128], ["Ir", "1b", 0.438, 0.5, 0.8132], ["Ir", "1b", 0.6882, 0.5, 0.5628], ["Ir", "1b", 0.9372, 0.5, 0.3131], ["As", "1a", 0.125, 0, 0.3754], ["As", "1a", 0.3744, 0, 0.124], ["As", "1a", 0.6254, 0, 0.8753], ["As", "1a", 0.8756, 0, 0.6258], ["As", "1b", 0.1244, 0.5, 0.8752], ["As", "1b", 0.3746, 0.5, 0.6255], ["As", "1b", 0.6249, 0.5, 0.3752], ["As", "1b", 0.8745, 0.5, 0.1241]], "relaxed_in": "r²SCAN", "starting_structure": "a calculated one from the Open Quantum Materials Database"}, "ground_state": {"method": "r²SCAN", "program": "our DFT code", "energy_above_hull_meV_per_atom": 0, "magnetic_order": "none"}, "notes_on_the_results": {"notes": ["Aligned by the mean electrostatic potential, HSE06's valence-band top lies 0.16 eV below r²SCAN's, and its conduction-band bottom 0.18 eV above r²SCAN's, whose gap is 0.22 eV with the supercell's settings. These values leave out spin–orbit coupling, which narrows the ground state's gap by 0.08 eV. Unless it is said below, a deep level stays put while those edges move, so its depth changes by that edge's shift.", "The level (+1/0) is shallow: no deeper state of its electron was found by a search that began in PBEsol, and a hydrogen-like model with a calculated band mass of 0.12 free-electron masses binds it by under 0.01 eV. No negative state was found to be stable in the gap (though the crossing (+1/−1) lies only 0.20 eV inside the conduction band).", "At a charge of +1, it has 1 Ir at 1.63 Å.", "At a charge of −1 it or the atoms near it can rearrange, but the best such structure that was found misses being stable by 0.40 eV where it comes nearest: it has 4 Hf at 2.46 to 2.65 Å and 4 As at 2.62 to 2.72 Å.", "The remaining notes are on the crystal's structure and ground state.", "In r²SCAN, a gap as narrow as this crystal's is often half the real one, or less."]}, "run_times": {"this_property": ["Our DFT code, r²SCAN single point (24 atoms, 24 k-points): 35 s on 4 vCPUs (AMD EPYC).", "Our DFT code, HSE06 single point with band energies, 2 runs (24 atoms, 40 k-points): 13 min (bands at 5 k-points) and 13 min (bands at 2 k-points) on 32 vCPUs (AMD EPYC).", "Our DFT code, r²SCAN single point with band energies (24 atoms, 40 k-points, bands at 4 k-points): 55 s on 4 vCPUs (AMD EPYC).", "Our DFT code, r²SCAN DFPT permittivity and Born charges with their ground state (24 atoms, 18 k-points): 15 min on 16 vCPUs (AMD EPYC).", "Our DFT code, r²SCAN DFPT Γ-point phonons with their ground state (24 atoms, 18 k-points): 3.0 h on 16 vCPUs (AMD EPYC).", "pydefect, finite-size charge corrections, 14 runs: 2 to 4 s each on 4 vCPUs (AMD EPYC), summing to 43 s.", "Its runs, timed or not, include those on the perfect crystal, and any on an element, but not those behind its hull of competing phases."]}}